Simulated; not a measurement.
{"formula": "SrAl2O(BO3)2", "space_group": "R32", "property": "elastic stiffness", "method": {"name": "r²SCAN, from the stresses under small strains with the atoms relaxed, at 0 K", "program": "dft", "known_error": "In our tests of r²SCAN on semiconductors and insulators without moments, the bulk modulus was typically 6% from the measured one (167 crystals), and the shear modulus 4%, mostly too high (57)."}, "notes": ["The remaining notes are on the crystal's structure and ground state.", "The gap in r²SCAN is typically 20 to 30% too narrow, by our tests."], "caution": "Some of these results are doubtful; see the notes after them.", "values": {"bulk_modulus_GPa": null, "shear_modulus_GPa": null, "young_modulus_GPa": null, "poisson_ratio": null, "elastically_stable": null, "elastic_constants_GPa": null, "density_g_per_cm3": 2.73}, "structure": {"cell": {"a": 4.903, "c": 24.115}, "sites": [["Sr", "3a", 0, 0, 0], ["Al", "6c", 0, 0, 0.4304], ["B", "6c", 0, 0, 0.2651], ["O", "3b", 0, 0, 0.5], ["O", "18f", 0.0293, 0.4211, 0.9342]], "relaxed_in": "r²SCAN", "starting_structure": "a calculated one from the Open Quantum Materials Database"}, "ground_state": {"method": "r²SCAN", "program": "dft", "energy_above_hull_meV_per_atom": 23, "magnetic_order": "none"}, "notes_on_the_results": {"notes": ["A strain of about 1% moves atoms by up to 0.15 Å, too far for the stresses to be taken as linear in it, so there are no reliable elastic constants. The crystal is very soft along that motion, or unstable. Atoms of the site O1, counting that element's sites in the structure's order, move furthest, one of them roughly along [110], under the strain ε₃ = −1%, ε₄ = −0.8%, ε₅ = +1.3% (x along a and y in the plane of a and b).", "A linear fit to the stresses all the same gives, in GPa, C₁₁ = 174, C₁₂ = 56.5, C₁₃ = 50.5, C₃₃ = 127, C₄₄ = 11.9, C₁₄ = 9.4 (atoms relaxed under strains of about 1%, x along a and y in the plane of a and b). Hill's mean of those gives a bulk modulus of 86.7 GPa and a shear modulus of 28.7 GPa. These numbers may be far off, and don't count as results."]}, "run_times": {"this_property": ["r²SCAN relaxation in a fixed cell for the elastic constants, 4 runs (12 atoms, 108 k-points): from 16 s (10 steps) to 18 s (7 steps) on 16 vCPUs (AMD EPYC), summing to 67 s."]}}